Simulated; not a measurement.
{"formula": "ErBiO4", "space_group": "C2/c", "property": "band gap", "method": {"name": "HSE06, without phonons or spin–orbit coupling, but for the values that name the coupling", "program": "our DFT code", "known_error": "In our tests on six semiconductors with 4f electrons in the core, HSE06's gap was narrower than the measured one, mostly an edge of absorption, by 0.35 eV on average and by up to 0.6."}, "notes": ["Real 4f levels can lie within the gap, and absorb light below it.", "Coordinates of k are in the reciprocal axes of the conventional cell.", "The remaining notes are on the crystal's structure and ground state.", "Er is calculated as trivalent, with its 4f electrons held in the core, so their moment and levels are left out. Its PAW file is pslibrary's, regenerated with an added f projector that was set by agreement with VASP.", "The ground state's values with spin–orbit coupling are our DFT code's without it, plus the changes that VASP finds in r²SCAN, since our DFT code can't add it with our PAW files that hold 4f electrons in the core."], "caution": "The crystal's structure or ground state is in some doubt; see the notes after the results.", "structure": {"cell": {"a": 7.185, "b": 11.024, "c": 5.214, "beta": 131.55}, "sites": [["Er", "4e", 0, 0.1343, 0.25], ["Bi", "4e", 0, 0.6055, 0.25], ["O", "8f", 0.179, 0.2812, 0.6699], ["O", "8f", 0.2497, 0.0277, 0.7641]], "relaxed_in": "r²SCAN", "starting_structure": "a calculated one from the Open Quantum Materials Database"}, "values": {"band_gap_eV": 2.16, "gap_type": "indirect", "valence_top_at": "zone-boundary point k = (0, 1, 0)", "conduction_bottom_at": "Γ", "least_direct_gap_eV": 2.25, "least_direct_gap_at": "Γ", "band_gap_with_spin_orbit_eV": 2.18, "least_direct_gap_with_spin_orbit_eV": 2.27}, "ground_state": {"method": "r²SCAN", "program": "our DFT code", "energy_above_hull_meV_per_atom": 0, "band_gap_eV": 1.15, "band_gap_with_spin_orbit_eV": 1.18, "magnetic_order_without_4f_moments": "none"}, "notes_on_the_results": {"notes": ["The gap with spin–orbit coupling is HSE06's, plus the 0.02 eV that the coupling adds to the gap in VASP's r²SCAN on this structure. That is only an estimate. The least direct gap with it is estimated in the same way. The coupling can't be added in our DFT code, since our PAW files with 4f electrons in the core are only scalar-relativistic.", "The remaining notes are on the crystal's structure and ground state.", "Learned potentials relaxed some other structures of this formula and put them higher, and DFT didn't calculate them, so one may still be lower."]}, "run_times": {"this_property": ["Our DFT code, HSE06 single point with band energies (12 atoms, 112 k-points, bands at 6 k-points): 2.6 min on 16 vCPUs (Intel Xeon)."]}}